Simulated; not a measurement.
{"material": "V₂Ga₅ on GaN(10-10)", "family": "contacts to nitride semiconductors", "design": {"semiconductor": "GaN", "face": "(10-10)", "contact": "V2Ga5"}, "name": "V₂Ga₅ on GaN(10-10)", "semiconductor": "GaN", "semiconductor_face": "(10-10)", "contact": "V2Ga5", "contact_structure": "relaxed from COD 9008112", "contact_space_group": "P4/mbm", "spin": "none, so any magnetic order is left out", "terminating_element": null, "segregated_element": null, "method": "Periodic cells of alternating semiconductor and contact, each with two interfaces and its own orientation of the contact, which takes the strain. The learned potential PET-MAD chose each cell's endings and arrangement. Our DFT code then relaxed all but the semiconductor's middle in r²SCAN (PAW, 480 eV). A barrier joins r²SCAN's Fermi level to the bulk's HSE06 band edges through the electrostatic potential in that middle, with spin–orbit coupling in the valence edge. It and the interface energy are means of the cell's two interfaces. The interface energy is against the bulk semiconductor and the strained contact, whose strain energy is the learned potential's, at the chemical potentials given, which are in the middle of any range that is left free, and against the pure element for any added atoms. That with no reservoir has each cell at the potentials that favour it least, of those that the two crystals allow. A relaxation has settled once its forces are under 0.12 eV/Å and the next step promises under 0.03 eV, or once they are under 0.35 eV/Å and two steps have gained under 0.03 eV.", "check_against_measurements": {"summary": "This method failed its comparison with measurements on such contacts. Against published electron barriers of 13 contacts on GaN and AlN, it was 1.16 eV off (root mean square), though studies of n-type and p-type layers differ by more than that among themselves. Within one study, the difference between two contacts was 1.00 eV off, which is worse than the 0.42 eV of predicting none. AlGaN₂, BN, most compounds and interface energies are unchecked. That comparison came before the search was made to favour stoichiometric faces, and a rerun of most of its cases was still worse than predicting none. The calculated gaps of GaN and AlN are 3.15 and 5.61 eV, against a measured 3.43 (Liu et al., MRS Proceedings) and 6.02 (Physical Review B 82, 075208, 2010). So these values are this method's, and aren't known to be a real contact's.", "properties": {}}, "notes": ["with one cell, the barrier is that of the arrangement found, and another search could give a different one", "every interface is clean and at 0 K; the search lets the outer 3 to 4 Å of each crystal mix, which for a reactive metal can take up most or all of the contact, as that may be only 11 Å thick", "the search is short and can miss the lowest arrangement, and the barriers have no image lowering or band bending", "the k-mesh is shifted to leave out the zone's centre, so states at a band's very edge aren't sampled; a negative barrier means that the Fermi level lies in the band, and its size is rough", "VASP supplied the band edges' small steps from the k-mesh to the true extrema, and the spin–orbit shift", "in choosing the cells, any more or less N than a stoichiometric face has was priced at whichever end of the semiconductor's range of chemical potentials favours it least"], "electron_barrier_eV": 1.03, "hole_barrier_eV": 2.13, "hse06_band_gap_eV": 3.15, "interface_energy_J_per_m2": 1.77, "interface_energy_with_no_reservoir_J_per_m2": 1.77, "values_are": "means over the cells", "cells_without_a_result": 0, "barrier_standard_error_eV": 0.27, "barrier_standard_error_is": "from the 0.27 eV by which such a contact's cells usually scatter", "chemical_potentials_against_the_elements_eV": {"Ga": -0.19, "N": -1.12, "V": -0.47}, "cells": [{"contact_face": "(110)", "contact_strains_percent": [1.3, -2.2], "area_angstrom2": 66.2, "formula": "Ga124N64V24", "electron_barrier_eV": 1.03, "hole_barrier_eV": 2.13, "interface_energy_J_per_m2": 1.77, "k_mesh": [6, 2, 1], "largest_force_eV_per_angstrom": 0.049, "relaxation_settled": true, "thickest_mixed_layer_angstrom": 0.0, "contact_atoms": 84, "contact_atoms_over_3.6_angstrom_from_the_semiconductors": 64, "structure_from_the_learned_potential": {"lattice_angstrom": [[0.0, 5.194, 0.0], [-12.754, 0.0, 0.0], [-3.17, 2.601, 41.489]], "species": ["Ga", "Ga", "Ga", "V", "V", "Ga", "V", "V", "Ga", "Ga", "Ga", "Ga", "Ga", "Ga", "V", "V", "Ga", "Ga", "N", "N", "N", "N", "Ga", "Ga", "Ga", "Ga", "Ga", "Ga", "Ga", "N", "Ga", "N", "N", "N", "N", "N", "N", "Ga", "N", "Ga", "Ga", "Ga", "Ga", "Ga", "N", "N", "N", "N", "Ga", "Ga", "Ga", "N", "Ga", "N", "Ga", "N", "Ga", "N", "Ga", "N", "Ga", "N", "Ga", "N", "Ga", "N", "Ga", "N", "Ga", "N", "Ga", "N", "Ga", "N", "Ga", "N", "Ga", "N", "Ga", "N", "Ga", "N", "Ga", "N", "Ga", "N", "Ga", "N", "Ga", "N", "Ga", "N", "Ga", "N", "Ga", "N", "Ga", "N", "Ga", "N", "Ga", "N", "Ga", "N", "Ga", "N", "Ga", "N", "Ga", "N", "Ga", "N", "Ga", "N", "Ga", "Ga", "N", "N", "N", "N", "Ga", "Ga", "Ga", "Ga", "Ga", "N", "Ga", "N", "N", "N", "N", "N", "N", "Ga", "N", "Ga", "Ga", "Ga", "Ga", "Ga", "Ga", "Ga", "N", "N", "N", "N", "Ga", "Ga", "V", "V", "Ga", "Ga", "Ga", "Ga", "Ga", "Ga", "V", "V", "V", "Ga", "V", "Ga", "Ga", "Ga", "Ga", "Ga", "Ga", "Ga", "Ga", "Ga", "Ga", "Ga", "V", "V", "V", "V", "Ga", "Ga", "Ga", "Ga", "Ga", "Ga", "Ga", "Ga", "Ga", "Ga", "V", "V", "Ga", "Ga", "V", "V", "Ga", "Ga", "Ga", "Ga", "Ga", "Ga", "Ga", "Ga", "V", "V", "V", "V", "Ga", "Ga", "Ga", "Ga", "Ga", "Ga", "Ga", "Ga"], "cartesian_positions_angstrom": [[-2.53, 0.413, -14.399], [-8.921, 0.371, -14.414], [-8.988, 2.949, -14.396], [-4.837, 4.286, -14.559], [-4.838, 1.704, -14.574], [-2.547, 3.018, -14.325], [-0.219, 4.306, -14.388], [-0.22, 1.729, -14.38], [-6.62, 2.96, -13.155], [-6.659, 0.362, -13.065], [-11.024, 0.393, -12.82], [-4.179, 0.469, -12.396], [-11.149, 2.972, -12.29], [-0.931, 0.442, -12.299], [-8.686, 4.18, -12.199], [-8.688, 1.684, -12.141], [-4.176, 3.031, -12.096], [-1.443, 2.978, -11.962], [-8.113, 3.157, -10.409], [-11.224, 3.237, -10.184], [-4.748, 3.218, -10.178], [-1.575, 3.229, -10.026], [-11.137, 5.176, -10.103], [-7.96, 0.098, -10.103], [-4.734, 5.183, -10.065], [-1.572, 5.19, -9.987], [-6.411, 2.601, -9.37], [-9.628, 2.616, -9.244], [-3.191, 2.572, -9.175], [-6.362, 0.633, -9.204], [-12.731, 2.583, -9.169], [-12.698, 0.638, -9.139], [-9.575, 0.654, -9.146], [-3.166, 0.629, -9.113], [-6.399, 3.226, -7.479], [-9.571, 3.24, -7.402], [-3.196, 3.226, -7.348], [-6.378, 5.185, -7.354], [0.008, 3.232, -7.337], [-12.732, 5.184, -7.3], [-9.567, 5.193, -7.316], [-3.185, 5.178, -7.287], [-4.813, 2.593, -6.466], [-7.967, 2.597, -6.477], [-7.963, 0.639, -6.441], [-4.799, 0.635, -6.434], [-1.583, 0.636, -6.416], [-11.146, 0.643, -6.408], [-11.148, 2.595, -6.427], [-1.594, 2.591, -6.423], [-4.787, -0.001, -4.588], [-4.792, 3.234, -4.623], [-1.592, -0.003, -4.577], [-1.595, 3.238, -4.596], [-11.157, -0.001, -4.575], [-11.156, 3.24, -4.599], [-7.968, 0.001, -4.594], [-7.97, 3.235, -4.63], [-6.377, 2.599, -3.682], [-6.377, 0.642, -3.682], [-3.188, 2.599, -3.682], [-3.188, 0.642, -3.682], [0.0, 2.599, -3.682], [0.0, 0.642, -3.682], [-9.565, 2.599, -3.682], [-9.565, 0.642, -3.682], [-3.188, 0.002, -1.841], [-3.188, 3.239, -1.841], [0.0, 0.002, -1.841], [0.0, 3.239, -1.841], [-9.565, 0.002, -1.841], [-9.565, 3.239, -1.841], [-6.377, 0.002, -1.841], [-6.377, 3.239, -1.841], [-4.783, 2.599, -0.92], [-4.783, 0.642, -0.92], [-1.594, 2.599, -0.92], [-1.594, 0.642, -0.92], [-11.16, 2.599, -0.92], [-11.16, 0.642, -0.92], [-7.971, 2.599, -0.92], [-7.971, 0.642, -0.92], [-1.594, 0.002, 0.92], [-1.594, 3.239, 0.92], [-11.16, 0.002, 0.92], [-11.16, 3.239, 0.92], [-7.971, 0.002, 0.92], [-7.971, 3.239, 0.92], [-4.783, 0.002, 0.92], [-4.783, 3.239, 0.92], [-3.188, 2.599, 1.841], [-3.188, 0.642, 1.841], [0.0, 2.599, 1.841], [0.0, 0.642, 1.841], [-9.565, 2.599, 1.841], [-9.565, 0.642, 1.841], [-6.377, 2.599, 1.841], [-6.377, 0.642, 1.841], [0.0, 0.002, 3.682], [0.0, 3.239, 3.682], [-9.565, 0.002, 3.682], [-9.565, 3.239, 3.682], [-6.377, 0.002, 3.682], [-6.377, 3.239, 3.682], [-3.188, 0.002, 3.682], [-3.188, 3.239, 3.682], [-1.592, 2.598, 4.575], [-1.591, 0.645, 4.598], [-11.156, 2.6, 4.594], [-11.158, 0.64, 4.63], [-7.975, 2.598, 4.588], [-7.98, 0.639, 4.624], [-4.78, 2.596, 4.578], [-4.784, 0.643, 4.596], [-4.784, 5.193, 6.424], [-1.584, 5.198, 6.427], [-1.582, 3.247, 6.407], [-4.77, 3.239, 6.416], [-7.986, 3.238, 6.433], [-11.15, 3.243, 6.441], [-11.155, 5.201, 6.476], [-8.0, 5.195, 6.468], [-6.372, 2.589, 7.287], [-12.755, 2.605, 7.314], [-3.166, 2.594, 7.301], [-3.182, 0.642, 7.337], [-9.566, 2.597, 7.353], [-6.383, 0.637, 7.354], [-0.006, 0.652, 7.4], [-9.586, 0.638, 7.479], [-6.354, 3.236, 9.112], [-0.012, 3.266, 9.141], [-3.134, 3.247, 9.139], [-3.171, 5.192, 9.168], [-9.549, 3.246, 9.201], [-6.375, 5.179, 9.184], [-0.063, 5.227, 9.243], [-9.598, 5.213, 9.369], [-4.762, 2.605, 9.989], [-7.923, 2.603, 10.063], [-11.149, 2.709, 10.096], [-1.571, 2.595, 10.104], [-4.765, 0.642, 10.048], [-7.934, 0.634, 10.183], [-1.661, 0.653, 10.177], [-11.301, 0.578, 10.407], [-4.551, 0.415, 11.979], [-7.385, 0.459, 12.097], [-11.868, 4.292, 12.137], [-11.867, 1.596, 12.193], [-4.122, 3.064, 12.292], [-1.568, 0.385, 12.269], [-7.338, 3.089, 12.386], [-1.45, 3.002, 12.818], [-9.83, 2.973, 13.049], [-9.812, 0.376, 13.164], [-3.4, 4.343, 14.365], [-3.399, 1.719, 14.373], [-8.016, 4.315, 14.563], [-5.73, 0.436, 14.294], [-8.014, 1.705, 14.547], [-12.172, 0.365, 14.392], [-12.095, 2.98, 14.406], [-5.708, 3.025, 14.402], [-9.859, 3.003, 15.925], [-9.881, 0.408, 15.916], [-1.576, 3.014, 15.802], [-1.601, 0.419, 15.83], [-4.238, 3.014, 16.622], [-4.251, 0.418, 16.605], [-7.127, 3.006, 16.672], [-7.144, 0.411, 16.677], [-12.119, 1.7, 16.685], [-12.121, 4.29, 16.685], [-5.693, 1.706, 18.469], [-5.69, 4.311, 18.469], [-10.648, 2.996, 18.522], [-10.651, 0.398, 18.52], [-0.805, 2.999, 18.508], [-0.835, 0.402, 18.487], [-7.959, 3.003, 19.294], [-7.962, 0.405, 19.293], [-3.46, 3.004, 19.287], [-3.459, 0.407, 19.279], [-12.103, 3.001, 20.738], [-12.11, 0.404, 20.738], [-1.628, 1.704, 20.738], [-1.628, 4.302, 20.738], [-5.704, 3.007, 20.739], [-5.708, 0.41, 20.739], [-9.811, 1.701, 20.741], [-9.81, 4.301, 20.741], [-3.458, 3.004, 22.191], [-3.459, 0.407, 22.195], [-7.957, 3.001, 22.189], [-7.96, 0.404, 22.188], [-10.651, 2.994, 22.958], [-10.654, 0.397, 22.96], [-0.805, 2.993, 22.974], [-0.835, 0.396, 22.994], [-5.689, 1.704, 23.009], [-5.687, 4.307, 23.008], [-12.113, 1.693, 24.795], [-12.114, 4.285, 24.795], [-4.235, 3.008, 24.862], [-4.234, 0.412, 24.867], [-7.115, 3.002, 24.814], [-7.14, 0.407, 24.8], [-1.567, 3.007, 25.681], [-1.591, 0.412, 25.652], [-9.852, 2.992, 25.553], [-9.874, 0.398, 25.566]]}, "structure_relaxed_in_r2scan": {"lattice_angstrom": [[0.0, 5.194, 0.0], [-12.754, 0.0, 0.0], [-3.168, 2.559, 41.445]], "species": ["Ga", "Ga", "Ga", "V", "V", "Ga", "V", "V", "Ga", "Ga", "Ga", "Ga", "Ga", "Ga", "V", "V", "Ga", "Ga", "N", "N", "N", "N", "Ga", "Ga", "Ga", "Ga", "Ga", "Ga", "Ga", "N", "Ga", "N", "N", "N", "N", "N", "N", "Ga", "N", "Ga", "Ga", "Ga", "Ga", "Ga", "N", "N", "N", "N", "Ga", "Ga", "Ga", "N", "Ga", "N", "Ga", "N", "Ga", "N", "Ga", "N", "Ga", "N", "Ga", "N", "Ga", "N", "Ga", "N", "Ga", "N", "Ga", "N", "Ga", "N", "Ga", "N", "Ga", "N", "Ga", "N", "Ga", "N", "Ga", "N", "Ga", "N", "Ga", "N", "Ga", "N", "Ga", "N", "Ga", "N", "Ga", "N", "Ga", "N", "Ga", "N", "Ga", "N", "Ga", "N", "Ga", "N", "Ga", "N", "Ga", "N", "Ga", "N", "Ga", "N", "Ga", "Ga", "N", "N", "N", "N", "Ga", "Ga", "Ga", "Ga", "Ga", "N", "Ga", "N", "N", "N", "N", "N", "N", "Ga", "N", "Ga", "Ga", "Ga", "Ga", "Ga", "Ga", "Ga", "N", "N", "N", "N", "Ga", "Ga", "V", "V", "Ga", "Ga", "Ga", "Ga", "Ga", "Ga", "V", "V", "V", "Ga", "V", "Ga", "Ga", "Ga", "Ga", "Ga", "Ga", "Ga", "Ga", "Ga", "Ga", "Ga", "V", "V", "V", "V", "Ga", "Ga", "Ga", "Ga", "Ga", "Ga", "Ga", "Ga", "Ga", "Ga", "V", "V", "Ga", "Ga", "V", "V", "Ga", "Ga", "Ga", "Ga", "Ga", "Ga", "Ga", "Ga", "V", "V", "V", "V", "Ga", "Ga", "Ga", "Ga", "Ga", "Ga", "Ga", "Ga"], "cartesian_positions_angstrom": [[-2.533, 0.477, -14.397], [-8.95, 0.463, -14.354], [-9.026, 3.045, -14.372], [-4.871, 4.367, -14.549], [-4.872, 1.774, -14.549], [-2.566, 3.082, -14.344], [-0.216, 4.335, -14.329], [-0.214, 1.816, -14.296], [-6.646, 3.056, -13.152], [-6.659, 0.456, -13.003], [-11.04, 0.456, -12.756], [-4.125, 0.506, -12.389], [-11.179, 3.027, -12.332], [-1.006, 0.479, -12.301], [-8.73, 4.294, -12.168], [-8.686, 1.816, -12.086], [-4.167, 3.054, -12.105], [-1.454, 3.006, -11.987], [-8.123, 3.12, -10.419], [-11.218, 3.243, -10.193], [-4.761, 3.248, -10.171], [-1.574, 3.25, -10.031], [-11.127, 5.189, -10.106], [-7.966, 0.145, -10.102], [-4.733, 5.219, -10.092], [-1.566, 5.213, -10.008], [-6.417, 2.621, -9.372], [-9.642, 2.612, -9.242], [-3.191, 2.595, -9.188], [-6.359, 0.656, -9.196], [-12.732, 2.596, -9.184], [-12.693, 0.652, -9.134], [-9.577, 0.657, -9.109], [-3.165, 0.652, -9.116], [-6.401, 3.235, -7.465], [-9.572, 3.242, -7.388], [-3.194, 3.239, -7.345], [-6.376, 5.194, -7.362], [0.011, 3.237, -7.334], [-12.73, 5.188, -7.313], [-9.569, 5.195, -7.307], [-3.183, 5.189, -7.307], [-4.809, 2.598, -6.474], [-7.968, 2.598, -6.477], [-7.958, 0.643, -6.432], [-4.796, 0.642, -6.432], [-1.582, 0.641, -6.416], [-11.15, 0.644, -6.394], [-11.153, 2.594, -6.429], [-1.594, 2.595, -6.433], [-4.786, 0.001, -4.597], [-4.792, 3.237, -4.619], [-1.592, -0.001, -4.587], [-1.595, 3.239, -4.593], [-11.159, -0.002, -4.576], [-11.156, 3.24, -4.592], [-7.968, 0.002, -4.597], [-7.969, 3.237, -4.621], [-6.377, 2.599, -3.682], [-6.377, 0.642, -3.682], [-3.188, 2.599, -3.682], [-3.188, 0.642, -3.682], [0.0, 2.599, -3.682], [0.0, 0.642, -3.682], [-9.565, 2.599, -3.682], [-9.565, 0.642, -3.682], [-3.188, 0.002, -1.841], [-3.188, 3.239, -1.841], [0.0, 0.002, -1.841], [0.0, 3.239, -1.841], [-9.565, 0.002, -1.841], [-9.565, 3.239, -1.841], [-6.377, 0.002, -1.841], [-6.377, 3.239, -1.841], [-4.783, 2.599, -0.92], [-4.783, 0.642, -0.92], [-1.594, 2.599, -0.92], [-1.594, 0.642, -0.92], [-11.16, 2.599, -0.92], [-11.16, 0.642, -0.92], [-7.971, 2.599, -0.92], [-7.971, 0.642, -0.92], [-1.594, 0.002, 0.92], [-1.594, 3.239, 0.92], [-11.16, 0.002, 0.92], [-11.16, 3.239, 0.92], [-7.971, 0.002, 0.92], [-7.971, 3.239, 0.92], [-4.783, 0.002, 0.92], [-4.783, 3.239, 0.92], [-3.188, 2.599, 1.841], [-3.188, 0.642, 1.841], [0.0, 2.599, 1.841], [0.0, 0.642, 1.841], [-9.565, 2.599, 1.841], [-9.565, 0.642, 1.841], [-6.377, 2.599, 1.841], [-6.377, 0.642, 1.841], [0.0, 0.002, 3.682], [0.0, 3.239, 3.682], [-9.565, 0.002, 3.682], [-9.565, 3.239, 3.682], [-6.377, 0.002, 3.682], [-6.377, 3.239, 3.682], [-3.188, 0.002, 3.682], [-3.188, 3.239, 3.682], [-1.593, 2.594, 4.576], [-1.59, 0.642, 4.593], [-11.156, 2.597, 4.597], [-11.157, 0.639, 4.623], [-7.975, 2.597, 4.597], [-7.98, 0.638, 4.62], [-4.78, 2.594, 4.587], [-4.783, 0.641, 4.594], [-4.779, 5.188, 6.434], [-1.585, 5.188, 6.429], [-1.583, 3.238, 6.395], [-4.768, 3.234, 6.417], [-7.981, 3.234, 6.433], [-11.144, 3.236, 6.433], [-11.154, 5.192, 6.478], [-7.996, 5.191, 6.474], [-6.368, 2.587, 7.308], [-12.754, 2.594, 7.308], [-3.162, 2.586, 7.314], [-3.175, 0.635, 7.336], [-9.562, 2.592, 7.363], [-6.38, 0.636, 7.346], [-0.004, 0.641, 7.39], [-9.586, 0.633, 7.467], [-6.35, 3.239, 9.118], [-0.008, 3.247, 9.111], [-3.124, 3.24, 9.137], [-3.162, 5.185, 9.185], [-9.543, 3.242, 9.198], [-6.375, 5.182, 9.188], [-0.072, 5.201, 9.244], [-9.6, 5.207, 9.372], [-4.75, 2.606, 10.01], [-7.918, 2.611, 10.095], [-11.152, 2.731, 10.104], [-1.558, 2.582, 10.108], [-4.758, 0.642, 10.032], [-7.944, 0.639, 10.172], [-1.648, 0.637, 10.195], [-11.303, 0.515, 10.418], [-4.637, 0.392, 11.988], [-7.346, 0.438, 12.107], [-11.867, 4.382, 12.094], [-11.904, 1.669, 12.169], [-4.185, 3.058, 12.305], [-1.605, 0.411, 12.337], [-7.298, 3.083, 12.393], [-1.464, 3.032, 12.76], [-9.834, 3.027, 13.006], [-9.821, 0.433, 13.154], [-3.39, 4.389, 14.303], [-3.391, 1.713, 14.331], [-8.047, 4.346, 14.556], [-5.742, 0.461, 14.349], [-8.046, 1.744, 14.554], [-12.199, 0.421, 14.375], [-12.126, 3.033, 14.359], [-5.708, 3.05, 14.402], [-9.879, 3.038, 15.912], [-9.886, 0.44, 15.946], [-1.604, 3.043, 15.77], [-1.641, 0.444, 15.858], [-4.261, 3.04, 16.591], [-4.215, 0.442, 16.631], [-7.12, 3.039, 16.662], [-7.206, 0.442, 16.701], [-12.137, 1.747, 16.661], [-12.139, 4.321, 16.655], [-5.706, 1.734, 18.45], [-5.704, 4.334, 18.449], [-10.676, 3.032, 18.515], [-10.659, 0.435, 18.499], [-0.804, 3.033, 18.496], [-0.872, 0.435, 18.452], [-7.972, 3.033, 19.287], [-7.992, 0.436, 19.268], [-3.479, 3.032, 19.279], [-3.45, 0.436, 19.239], [-12.118, 3.03, 20.726], [-12.132, 0.434, 20.726], [-1.657, 1.738, 20.726], [-1.655, 4.323, 20.726], [-5.73, 3.031, 20.726], [-5.712, 0.434, 20.726], [-9.824, 1.729, 20.725], [-9.825, 4.332, 20.726], [-3.478, 3.03, 22.171], [-3.448, 0.433, 22.212], [-7.972, 3.03, 22.166], [-7.991, 0.433, 22.185], [-10.674, 3.028, 22.936], [-10.657, 0.43, 22.952], [-0.801, 3.028, 22.956], [-0.872, 0.43, 23.001], [-5.704, 1.73, 23.001], [-5.701, 4.33, 23.003], [-12.13, 1.739, 24.79], [-12.133, 4.312, 24.797], [-4.256, 3.033, 24.86], [-4.208, 0.434, 24.818], [-7.115, 3.031, 24.79], [-7.2, 0.434, 24.75], [-1.596, 3.032, 25.684], [-1.636, 0.433, 25.589], [-9.872, 3.029, 25.539], [-9.878, 0.431, 25.502]]}}], "run_times": ["structure search with the learned potential PET-MAD (212 atoms): 872 s on 16 vCPUs (AMD EPYC).", "r²SCAN relaxation in our DFT code (212 atoms): 678 s on 16 vCPUs (AMD EPYC).", "r²SCAN single point in our DFT code (212 atoms): 434 s on 60 vCPUs (AMD EPYC)."]}